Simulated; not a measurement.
{"property": "core-level binding energies and their shifts (XPS)", "surface": "amorphous Al₂O₃ with 7.2 OH per nm²", "species": "MeNH2 (methylamine), adsorbed whole. Its N is bonded to 1 Al of the surface.", "structure_from": "r²SCAN+rVV10 in our DFT code relaxed it, after a search with a learned potential. It's the lowest structure found in which the adsorbate stays whole, and its reactions, which may lead lower, weren't searched for. In that functional it lies at -1.44 eV from the clean slab and the free adsorbate.", "series": ["Core levels after adsorption of ammonia and the methylamines on amorphous Al₂O₃ with 7.2 OH per nm², changing the number of methyl groups", "Core levels after adsorption of ammonia and the primary amines, RNH2, on amorphous Al₂O₃ with 7.2 OH per nm², changing the group R", "Core levels after adsorption of MeNH2 on hydroxylated amorphous oxides, changing the oxide"], "slab": "The slab was cut from a glass that the learned potential PET-MAD-S 1.6 quenched from the melt, and that r²SCAN+rVV10 relaxed to zero stress. Its lower part is held, and carries three split water molecules. That potential placed the water, and annealed the slab, and r²SCAN+rVV10 then chose among several forms. Here its cell has 36 Al, 61 O, 19 H, C and N in all, on 1.11 nm², which makes 0.90 of the added species per nm². This is one patch of 1.1 nm² of one glass, whose sites differ from each other and from other patches'. The clean face is metastable, as a rearranged form of a slab of 111 atoms lies about 1.0 eV lower in r²SCAN+rVV10.", "definition": "A binding energy is the energy that takes one electron out of that atom's core shell, with the other electrons relaxed and the nuclei held, as in the main line of an X-ray photoelectron spectrum (XPS). It counts from the clean face's vacuum level, with the substrate's own lines held where they are on the clean face, as spectra are aligned in practice. A measured spectrum counts from the sample's Fermi level, and so lies several eV lower, so it's the distances between the lines here, the substrate's included, that compare with one. A shift is this line less the other, so that a positive one is a higher binding energy. Its initial-state part is the change in the depth of the shell's Kohn–Sham level without a hole, and its final-state part is the rest, which is negative where the hole is better screened. Satellites, multiplets and vibrations are left out.", "method": "Plane-wave PAW DFT in VASP 6.6.1, in r²SCAN, HSE06 and PBEsol, all on that one structure, with a cutoff of 450 eV, real-space projectors, Gaussian smearing of 0.05 eV, the Γ point, and the Coulomb kernel cut off across the vacuum. The PAW files are Al_GW, O, H, C and N_GW. Each energy is the difference of two self-consistent total energies, with and without the hole (ΔSCF). The hole is spherical and has no spin, and the rest of the core is frozen. The runs have no spin. The electron leaves the slab. Our own classical correction turns the thin slab, with a hole in every cell, into a thick solid with one hole. It treats the hole as a charge in a layered dielectric (after Komsa and Pasquarello, Phys. Rev. Lett. 110, 095505, 2013), whose permittivity is the slab's own answer to a field in r²SCAN. With a hole the bands' fillings are held, with few or no empty bands, so VASP's warnings of too few bands and of their order are expected. The energy is minimised until a step gains under 3 meV, or for at most 16 steps (twice, if those still gain over 30), in PBEsol from the ground state's orbitals, and then in each other functional from the last one's. That aims at the state which grows out of the ground state, though where the hole pulls an empty level down, electrons can drift into it. Charges are Bader's, from critic2, and count the hole's own. They're only a rough guide to a shift, since a hole makes its atom's basin swell, and the border between two atoms of one element moves easily. So a species' gain of Bader electrons overstates what the hole draws from the slab, most of all where its atom is bonded to the surface. A bond here is a distance within about 0.4 Å of the sum of two covalent radii.", "scale": "The calculation gives only differences, so each functional is made to match one measured line of each element, which no shift depends on: N 1s at 405.52 eV in NH3 gas (as given by Jana and Herbert, 2023); C 1s at 290.84 eV in CH4 gas (as given by Wang and Chong, 2025); Al 2p3/2 at 72.7 eV from the Fermi level in aluminium (as given by Preobrajenski et al., 2021), with HSE06 made to match r²SCAN on AlCl3 gas instead; O 1s at 539.9 eV in H2O gas (as given by Ozaki et al., 2016). ", "known_errors": "Our lab check was on OH, water and small molecules on oxides, half of them on TiO₂. r²SCAN missed 14 measured shifts between two lines of one element in one sample by 0.30 eV on average, or 11% of their mean size (HSE06 by 0.31 eV and PBEsol by 0.29 eV), and by 1.1 at most, and had the right sign in 14 of the 14 of 0.2 eV or more. It missed 4 distances between lines of unlike elements by 0.34 eV on average, or 0.16% (HSE06 by 0.26 eV and PBEsol by 0.53 eV), and by 0.5 at most. That met our own marks. The scale of Al is set in a metallic crystal, and carries over to other materials less well. On such scales r²SCAN's binding energies of gases were off from measurements by -0.1 to +0.1 eV for Sn, -1.2 to -0.3 eV for Ti, -1.1 to -0.3 eV for Cr, +0.3 to +0.4 eV for Fe and +0.2 to +0.9 eV for Co (at most 0.3%), and no other element was tested. A distance between such a line and another element's has that error too, and shifts between like compounds should be surer. On the molecules by which we chose the PAW files, r²SCAN's shifts differed on average from those of all-electron PySCF, whose whole core relaxes, by 0.04 eV for N (1%; 8 molecules; 0.02 eV in the final-state part alone), 0.05 eV for C (1%; 10 molecules; 0.03 eV in the final-state part alone), 0.15 eV for Al (6%; 6 molecules; 0.09 eV in the final-state part alone) and 0.03 eV for O (2%; 8 molecules; 0.05 eV in the final-state part alone). In tests on a few insulators and semiconductors, a line moved by 0.03 eV on average and 0.16 at most with the holes twice as far apart, at the same coverage (21 holes, in PBEsol); by 0.03 eV on average and 0.10 at most with a thicker slab (9 holes, in PBEsol); by 0.01 eV on average and 0.08 at most with a finer k-mesh (15 holes, in PBEsol); by 0.03 eV on average and 0.13 at most with a cutoff of 600 eV and exact projectors (9 holes, in r²SCAN). Between our thin slabs of one compound, the distance of the substrate's own lines from each other varies by up to about 0.4 eV (0.7 in SrTiO₃). No shift of a surface species from a free molecule was checked against measurements, and such a one also has the error of the face's vacuum level. The lines are for this coverage, and include the field of the species in the other cells. In three PBEsol tests outside metals, a quarter of the coverage moved a line by 0.14 to 0.37 eV, or 14 to 27% of the species' change to the vacuum level. A line also depends on its structure: bonds 0.02 Å shorter moved one molecule's Hf 4f by 0.22 eV.", "substrate": {"about": "Its own lines are of a hole on one atom near the clean slab's middle, which is only 5 Å under its outermost atoms, moved by their initial-state shifts to the mean of that element's atoms there.", "binding_energy_eV": {"Al 2p3/2": {"r²SCAN": 79.2, "HSE06": 79.16, "PBEsol": 78.93}, "O 1s": {"r²SCAN": 536.03, "HSE06": 535.99, "PBEsol": 536.04}}, "standard_deviation_of_those_atoms'_levels_in_r²SCAN_eV": {"Al": 0.38, "O": 0.44}, "electronic_permittivity_in_the_slab's_middle_in_r²SCAN": 2.8, "change_of_the_vacuum_level_from_the_clean_face's_in_r²SCAN_eV": -0.74}, "lines": [{"line": "N 1s", "atom": "N1", "which_is": "N in MeNH2, bonded to 2 H and C, and to Al of the surface", "atoms_like_it_with_itself": 1, "bond_lengths_ang": {"H": [1.02, 1.02], "C": [1.48], "surface Al": [2.03]}, "height_over_the_clean_face's_outermost_heavy_atom_ang": 0.0, "binding_energy_eV": {"r²SCAN": 406.2, "HSE06": 406.28, "PBEsol": 406.16}, "shifts": [{"from": "free MeNH2's N bonded to 2 H and C", "eV": {"r²SCAN": 1.11, "HSE06": 1.17, "PBEsol": 1.02}, "initial-state_part_in_r²SCAN_eV": 2.31, "final-state_part_in_r²SCAN_eV": -1.2}], "in_r²SCAN": {"bader_charge_without_and_with_the_hole_e": [-1.29, -1.25], "species'_gain_of_bader_electrons_with_the_hole": 0.12, "correction_for_the_hole's_images_already_included_eV": 2.98}}, {"line": "C 1s", "atom": "C2", "which_is": "C in MeNH2, bonded to 3 H and N", "atoms_like_it_with_itself": 1, "bond_lengths_ang": {"H": [1.09, 1.09, 1.09], "N": [1.48]}, "height_over_the_clean_face's_outermost_heavy_atom_ang": 0.6, "binding_energy_eV": {"r²SCAN": 291.8, "HSE06": 291.84, "PBEsol": 291.69}, "shifts": [{"from": "free MeNH2's C bonded to 3 H and N", "eV": {"r²SCAN": 0.19, "HSE06": 0.22, "PBEsol": 0.08}, "initial-state_part_in_r²SCAN_eV": 1.24, "final-state_part_in_r²SCAN_eV": -1.05}], "in_r²SCAN": {"bader_charge_without_and_with_the_hole_e": [0.28, -0.78], "species'_gain_of_bader_electrons_with_the_hole": 0.1, "correction_for_the_hole's_images_already_included_eV": 3.06}}, {"line": "Al 2p3/2", "atom": "Al3", "which_is": "surface Al bonded to 5 O, and to N of the species", "atoms_like_it_with_itself": 1, "bond_lengths_ang": {"O": [1.83, 1.89, 1.9, 1.95, 2.11], "species N": [2.03]}, "height_over_the_clean_face's_outermost_heavy_atom_ang": -1.9, "binding_energy_eV": {"r²SCAN": 79.74, "HSE06": 79.71, "PBEsol": 79.45}, "shifts": [{"from": "the substrate's own line", "eV": {"r²SCAN": 0.54, "HSE06": 0.55, "PBEsol": 0.51}, "initial-state_part_in_r²SCAN_eV": 0.43, "final-state_part_in_r²SCAN_eV": 0.11}], "in_r²SCAN": {"bader_charge_without_and_with_the_hole_e": [2.51, 2.94], "correction_for_the_hole's_images_already_included_eV": 2.72}}], "agreement_of_the_functionals": {"shifts_whose_sign_they_agree_on": 2, "shifts_whose_sign_they_disagree_on": 0, "other_shifts_within_0.1_eV_of_zero_in_one_or_more": 1, "their_mean_span": "0.11 eV, or 18% of the shifts' mean size"}, "clean_face's_top_atoms'_binding_energies_in_r²SCAN_eV": ["Al bonded to 5 O, 1.4 Å deep: 79.40", "Al bonded to 5 O, 3.2 Å deep: 79.84", "Al bonded to 6 O, 2.8 Å deep: 79.67", "Al bonded to 4 O, 3.0 Å deep: 79.31"], "structure": {"about": "In Å, with z along the outward normal. The atoms with lines are numbered, and the rest of the species and the slab's nearest atoms follow.", "cell_ang": [[10.363, 0.0, 0.0], [-0.074, 10.699, 0.0], [0.0, 0.0, 23.0]], "atoms": ["N1 0.00 0.00 0.00", "C2 -0.69 1.17 0.59", "Al3 0.60 0.11 -1.94", "H -1.62 1.35 0.05", "H -0.90 1.03 1.65", "H -0.06 2.06 0.46", "H -0.60 -0.82 0.08", "H 0.85 -0.20 0.52", "O 1.65 -1.39 -1.91", "O 1.95 1.28 -1.36", "O -0.98 -0.84 -2.41", "O -0.53 1.62 -2.46", "O 1.60 0.41 -3.77", "H 1.69 2.15 -0.98", "O 1.48 3.91 -0.48", "H -4.11 2.30 -0.03", "Al -1.86 0.60 -2.99", "Al 2.59 -1.17 -3.49", "Al 2.96 1.48 -2.88", "O -3.95 3.04 -0.62", "H 2.07 4.21 0.22", "H -0.04 -3.80 -0.29", "O -3.50 1.02 -2.43", "Al -0.97 -2.19 -3.54", "Al 0.06 2.95 -3.43", "O 0.68 -2.40 -4.11", "O 3.90 -0.04 -2.78", "O 1.81 3.12 -3.34", "Al 2.19 -3.03 -1.45", "O 0.62 -3.99 -0.96"]}, "run_times": ["the ground state of a slab in VASP, in PBEsol and then r²SCAN and then HSE06, with its answer to a field (118 atoms): 626 s on 16 vCPUs (AMD EPYC).", "a core hole of a slab in VASP, in PBEsol and then r²SCAN and then HSE06, 3 runs (118 atoms): 380 to 448 s each on 16 vCPUs (AMD EPYC, Intel Xeon)."]}